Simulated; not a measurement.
{"formula": "MgTi4(PO4)6", "space_group": "R-3", "property": "band gap under pressure", "method": {"name": "r²SCAN, from cells of slightly less and more volume with the shape and atoms relaxed, at 0 K", "program": "dft", "known_error": "In our tests of r²SCAN on nine mostly stiff crystals without moments, the gap's dE/d ln V was on average 1.0 eV from the measured one and its dE/dP 7 meV per GPa, though a soft crystal's error per GPa can be many times that."}, "notes": ["The remaining notes are on the crystal's structure and ground state.", "In a wide-gap oxide of Ti, V, Nb, Ta, Mo or W, the gap in r²SCAN is typically 0 to 15% below the measured edge of absorption, by our tests."], "structure": {"cell": {"a": 8.577, "c": 20.561}, "sites": [["Mg", "3a", 0, 0, 0], ["Ti", "6c", 0, 0, 0.146], ["Ti", "6c", 0, 0, 0.3687], ["P", "18f", 0.008, 0.2925, 0.7461], ["O", "18f", 0.0124, 0.1922, 0.8081], ["O", "18f", 0.0091, 0.1904, 0.6865], ["O", "18f", 0.0218, 0.1964, 0.4191], ["O", "18f", 0.0276, 0.8433, 0.9241]], "relaxed_in": "r²SCAN", "starting_structure": "a calculated one from the Materials Project"}, "values": {"gap_slope_with_pressure_meV_per_GPa": 34.4, "gap_slope_with_log_volume_eV": -3.69, "least_direct_gap_slope_with_log_volume_eV": -3.62, "hydrostatic_bulk_modulus_GPa": 107}, "ground_state": {"method": "r²SCAN", "program": "dft", "energy_above_hull_meV_per_atom": 0, "band_gap_eV": 3.02, "magnetic_order": "none"}, "notes_on_the_results": {"notes": ["With 2% less and more volume (steps of 0.02 in ln V), and the shape and atoms relaxed, the pressure changes by +2.22 and −2.07 GPa, which is a bulk modulus of 107 GPa. Each 1% of volume changes a by 0.21% and c by 0.59%.", "The r²SCAN gap changes by +74 meV when squeezed and by −73 meV when stretched, so dE/d ln V is −3.69 eV and dE/dP is 34.4 meV per GPa.", "The least direct gap changes by +73 meV when squeezed and by −72 meV when stretched, so its dE/d ln V is −3.62 eV and its dE/dP is 33.8 meV per GPa."]}, "run_times": {"this_property": ["r²SCAN relaxation in a fixed cell, 5 runs (35 atoms, 98 k-points): from 17 s (2 steps) to 38 s (7 steps) on 16 vCPUs (AMD EPYC), summing to 2.1 min.", "r²SCAN single point with band energies, 3 runs (35 atoms, 3×3×3 k-mesh): from 9 s (bands at 31 k-points) to 10 s (bands at 32 k-points) on 16 vCPUs (AMD EPYC), summing to 28 s.", "Together these used 41 vCPU-minutes."]}}